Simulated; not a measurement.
{"formula": "Sm(SeO3)Cl", "space_group": "Pnma", "property": "elastic stiffness", "method": {"name": "r²SCAN, from the stresses under strains of about 1% with the atoms relaxed, at 0 K", "program": "our DFT code", "known_error": "In our tests of r²SCAN on semiconductors and insulators without moments, the bulk modulus was typically 6% from the measured one (167 crystals), and the shear modulus 4%, mostly too high (57)."}, "notes": ["The constants are the independent ones, in Voigt's notation, with x along a and y in the plane of a and b.", "The first three moduli are a polycrystal's, as Hill's means of Reuss's and Voigt's bounds, and they give the sound speeds and the Debye temperature. The hydrostatic bulk modulus is a single crystal's, in the limit of zero pressure. The minimum conductivity is Cahill's estimate of what vibrations alone would carry in the same solid fully disordered, at high temperature, and isn't the crystal's.", "An elastically stable crystal can still have unstable vibrations.", "With 4f held in the core, any softening from those electrons' order or their response to a strain is left out. In our tests on 19 such crystals of trivalent lanthanides, eight of them elements, the bulk modulus was typically 4% from the measured one.", "The remaining notes are on the crystal's structure and ground state.", "Sm is calculated as trivalent, with its 4f electrons held in the core, so their moment and levels are left out. Its PAW file is pslibrary's, regenerated with an added f projector that was set by agreement with VASP.", "Sm's empty 4f level may really lie below the conduction band, and narrow the gap.", "The gap in r²SCAN is usually too narrow, unless a real 4f level lies inside it."], "caution": "Some of these results are doubtful; see the notes after them.", "structure": {"cell": {"a": 7.38, "b": 7.104, "c": 8.974}, "sites": [["Sm", "4c", 0.1087, 0.25, 0.0382], ["Se", "4c", 0.213, 0.25, 0.6308], ["Cl", "4c", 0.4438, 0.25, 0.1823], ["O", "4c", 0.2519, 0.25, 0.8145], ["O", "8d", 0.143, 0.5754, 0.0688]], "relaxed_in": "r²SCAN", "starting_structure": "a calculated one from the Materials Project"}, "values": {"bulk_modulus_GPa": 39.4, "shear_modulus_GPa": 18.7, "young_modulus_GPa": 48.4, "poisson_ratio": 0.3, "elastically_stable": true, "elastic_constants_GPa": {"C11": 32.6, "C12": 10.7, "C13": 36.2, "C22": 162, "C23": 25.2, "C33": 106, "C44": 15.5, "C55": 34.4, "C66": 4.3}, "density_g_per_cm3": 4.42, "hydrostatic_bulk_modulus_GPa": 29.4, "bulk_modulus_bounds_GPa": [29.4, 49.4], "shear_modulus_bounds_GPa": [11.3, 26.1], "universal_anisotropy_index": 7.2, "bulk_over_shear_modulus": 2.11, "young_moduli_along_x_y_z_GPa": [20.2, 156, 65.0], "linear_compressibilities_along_x_y_z_per_TPa": [32.1, 4.46, -2.57], "longitudinal_sound_speed_km_per_s": 3.82, "transverse_sound_speed_km_per_s": 2.06, "mean_sound_speed_km_per_s": 2.3, "debye_temperature_K": 254, "minimum_lattice_thermal_conductivity_W_per_m_K": 0.61}, "ground_state": {"method": "r²SCAN", "program": "our DFT code", "energy_above_hull_meV_per_atom": 0, "magnetic_order_without_4f_moments": "none"}, "notes_on_the_results": {"notes": ["The crystal is so anisotropic that its polycrystal's moduli are only a rough guide."]}, "run_times": {"this_property": ["Our DFT code, r²SCAN relaxation in a fixed cell for the elastic constants, 7 runs (24 atoms, 48 k-points): from 24 s to 54 s (both of those: 6 steps) on 16 vCPUs, summing to 4.3 min."]}}